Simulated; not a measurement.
{"formula": "Co2Ge", "space_group": "Pnma", "property": "Raman spectrum", "method": {"name": "harmonic modes at Γ, from force constants by displacements in r²SCAN", "program": "The DFT code, with our own scripts for the modes and their symmetries", "known_error": "In our tests on 8 metals, half of 23 measured Raman lines were met within 2.1%, but three were 13 to 15% off."}, "notes": ["Only a few kinds of bond are examined in naming a mode's motion, so it may also stretch others.", "The lines' areas aren't calculated.", "Scattering by magnons is left out.", "The k-points can move a metal's low modes far: in our tests a denser mesh raised one by half in one metal, and made a large imaginary one real in another.", "The remaining notes are on the crystal's structure and ground state.", "r²SCAN puts the magnetic metals Cr, Fe and Co too low in energy beside many of their compounds, so one that has been made can seem unstable, most of all where that element is among its competing phases.", "r²SCAN can give a metal moments that are too large, or that the real one lacks, and can choose the wrong order."], "caution": "Some of these results are doubtful; see the notes after them.", "structure": {"cell": {"a": 4.988, "b": 3.819, "c": 7.144}, "sites": [["Co", "4c", 0.0365, 0.25, 0.2236], ["Co", "4c", 0.1743, 0.25, 0.5624], ["Ge", "4c", 0.2033, 0.25, 0.8954]], "relaxed_in": "r²SCAN", "starting_structure": "a calculated one from the Materials Project"}, "values": {"lines_allowed_by_symmetry": 18, "strongest_line_cm-1": null, "strongest_line_percent_of_area": null, "strongest_line_efficiency_1e-9_per_cm_per_sr": null, "total_efficiency_1e-9_per_cm_per_sr": null, "lines": [{"frequency_cm-1": 110, "symmetry": "Ag", "kinetic_energy_and_motion": "Co 55%, Ge 45%"}, {"frequency_cm-1": 125, "symmetry": "B2g", "kinetic_energy_and_motion": "Ge 66%, Co 34%"}, {"frequency_cm-1": 129, "symmetry": "Ag", "kinetic_energy_and_motion": "Ge 54%, Co 46%"}, {"frequency_cm-1": 133, "symmetry": "B3g", "kinetic_energy_and_motion": "Co 58%, Ge 42%"}, {"frequency_cm-1": 140, "symmetry": "B1g", "kinetic_energy_and_motion": "Ge 55%, Co 45%"}, {"frequency_cm-1": 169, "symmetry": "B1g", "kinetic_energy_and_motion": "Co 97%"}, {"frequency_cm-1": 176, "symmetry": "B2g", "kinetic_energy_and_motion": "Co 85%"}, {"frequency_cm-1": 177, "symmetry": "Ag", "kinetic_energy_and_motion": "Co 77%, Ge 23%"}, {"frequency_cm-1": 178, "symmetry": "B3g", "kinetic_energy_and_motion": "Co 94%"}, {"frequency_cm-1": 182, "symmetry": "Ag", "kinetic_energy_and_motion": "Co 87%"}, {"frequency_cm-1": 201, "symmetry": "B2g", "kinetic_energy_and_motion": "Co 61%, Ge 39%"}, {"frequency_cm-1": 224, "symmetry": "B2g", "kinetic_energy_and_motion": "Co 73%, Ge 27%"}, {"frequency_cm-1": 250, "symmetry": "B2g", "kinetic_energy_and_motion": "Co 63%, Ge 37%; stretches Co–Ge"}, {"frequency_cm-1": 258, "symmetry": "Ag", "kinetic_energy_and_motion": "Co 78%, Ge 22%; stretches Co–Ge"}, {"frequency_cm-1": 279, "symmetry": "B2g", "kinetic_energy_and_motion": "Co 83%, Ge 17%"}, {"frequency_cm-1": 286, "symmetry": "Ag", "kinetic_energy_and_motion": "Co 57%, Ge 43%; stretches Co–Ge"}, {"frequency_cm-1": 298, "symmetry": "B3g", "kinetic_energy_and_motion": "Ge 52%, Co 48%; stretches Co–Ge"}, {"frequency_cm-1": 317, "symmetry": "B1g", "kinetic_energy_and_motion": "Co 58%, Ge 42%; stretches Co–Ge"}], "optical_modes_by_where_symmetry_allows_them": {"Raman": "6Ag + 3B1g + 6B2g + 3B3g", "infrared": "5B1u + 2B2u + 5B3u", "neither Raman nor infrared": "3Au"}}, "ground_state": {"method": "r²SCAN", "program": "dft", "energy_above_hull_meV_per_atom": 81, "magnetic_order": "ferromagnetic"}, "notes_on_the_results": {"notes": ["In r²SCAN the crystal has no gap, so any laser would be in resonance.", "A separate calculation of its harmonic spectrum, by frozen waves, found no imaginary mode at its own wavevectors."]}, "run_times": {"this_property": ["r²SCAN finite-difference Γ-point phonons with their ground state (12 atoms, 630 k-points, spin-polarised): 27 min on 16 vCPUs (AMD EPYC)."]}}